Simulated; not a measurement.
{"formula": "TiNi5Ge", "space_group": "P4/mmm", "property": "orbital make-up of the electronic states", "method": {"name": "r²SCAN, with Löwdin's projections of the states", "program": "our DFT code", "known_error": "In our tests on 61 crystals, our DFT code and VASP agreed within 0.05 eV on a centre and 1 point on a share nine times in ten, but another choice of orbitals often changes a share by 10 to 60% of itself, and typically moves a centre by 0.1 eV, or by 0.3 for an early metal's d and 0.7 for a metal's p."}, "notes": ["Our DFT code projects the states on free atoms' orbitals, made orthogonal by Löwdin's method, and our own script averages over energy, so counts and shares are approximate.", "A shell's centre is the mean energy of the middle 80% of its filled states, over all its element's atoms, and its marks are the means around their 10% and 90% points. Its count includes its share of the bonds, so a formally empty shell has one too.", "Energies are from the Fermi level, and states are counted down to −12 eV, or −17 for Ti 3d, Ge 4s and Ge 4p. A shell may have gaps between its marks, so its centre is a mean and needn't be a level. Weight in a distant band can pull a mark far out, and the centre too.", "Densities of states are of both spins, and are converged to about 5%, except beside narrow peaks and in dips. Those at the Fermi level are averaged over about 0.1 eV, so beside a steep edge they take in its tail.", "The rest of the states lies in shells that aren't named, such as most elements' outer s, or in no orbital, as between the atoms. Most metals' empty p shells aren't projected on, so their neighbours' counts and shares take in part of that weight."], "structure": {"cell": {"a": 3.632, "c": 6.442}, "sites": [["Ti", "1a", 0, 0, 0], ["Ni", "1c", 0.5, 0.5, 0], ["Ni", "4i", 0, 0.5, 0.2703], ["Ge", "1d", 0.5, 0.5, 0.5]], "relaxed_in": "r²SCAN", "starting_structure": "a calculated one from the Alexandria database"}, "values": {"filled_shells": {"Ti 3d": {"electrons_per_atom": 2.9, "centre_eV": -3.1, "lower_mark_eV": -4.8, "upper_mark_eV": -1.4}, "Ni 3d": {"electrons_per_atom": 8.9, "centre_eV": -2.49, "lower_mark_eV": -4.1, "upper_mark_eV": -1.3}, "Ge 4s": {"electrons_per_atom": 1.5, "centre_eV": -10.08, "lower_mark_eV": -11.5, "upper_mark_eV": -4.5}, "Ge 4p": {"electrons_per_atom": 3.3, "centre_eV": -4.52, "lower_mark_eV": -6.7, "upper_mark_eV": -1.7}}, "states_at_the_fermi_level_per_eV_per_atom": 0.2, "mean_states_per_eV_per_atom_in_ranges_from_the_fermi_level": {"−1.5 to 0 eV": 0.79, "−0.3 to 0 eV": 0.12, "0 to 0.3 eV": 0.46, "0 to 1.5 eV": 0.84}, "shares_at_the_fermi_level_percent": {"Ni 3d": 56, "Ge 4p": 16, "Ti 3d": 11, "Ge 4s": 3, "the rest": 14}, "states_at_the_fermi_level_per_eV_per_atom_of_its_element": {"Ti 3d": 0.15, "Ni 3d": 0.16, "Ge 4s": 0.037, "Ge 4p": 0.22}}, "ground_state": {"method": "r²SCAN", "program": "our DFT code", "energy_above_hull_meV_per_atom": 64, "magnetic_order": "none"}, "notes_on_the_results": {"notes": ["Within 1.5 eV of the Fermi level the density of states, per eV and atom and averaged over about 0.1 eV, is highest (2.60) at the lower end of that range. Within 1.5 eV of the Fermi level it is lowest (0.097) at −0.35 eV."]}, "run_times": {"this_property": ["Our DFT code, r²SCAN single point with density of states (7 atoms, 600 k-points, 3,240-point k-mesh for the density of states): 50 s on 4 vCPUs (AMD EPYC)."]}}